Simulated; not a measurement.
{"material": "amorphous La₂O₃", "defect": "Mn in place of La", "method": "These results are calculated by density functional theory, in the hybrid HSE06 unless a key names another functional. The film is modelled by 6 periodic cells, with no surface, which were chosen from 9 for a low energy and a wide gap. First the learned potential PET-MAD-S 1.6 quenched them from the melt at about 400 K/ps, with springs to keep hot anions from pairing. r²SCAN then aged each by keeping whichever of over 100 local disturbances lowered it, and r²SCAN+rVV10 relaxed it to zero stress. Plain r²SCAN then relaxed its atoms once more. Each site is a random La atom of a cell. The film only relaxes about the defect, and isn't melted or annealed with it, so an impurity that was there during growth may be bonded otherwise. Our plane-wave PAW DFT code relaxed each charge at fixed volume and spin, first in r²SCAN (500 eV) from distorted starts and from the neighbouring charges' structures, and then in HSE06 (450 eV) from the best of those, at Γ. Spin–orbit coupling and zero-point motion are left out. Charged cells have Kumagai and Oba's correction, and vertical levels that of Gake et al., both in our own code, with the film's dielectric constants from perturbation theory in r²SCAN, at Γ in one to three of its cells.", "known_error": "In our tests, mostly on vacancies, H and main-group guests in oxides and nitrides, a site's thermodynamic level in HSE06 moved by 0.05 eV in VASP at the same structures (root mean square), by 0.2 in a cell four times as large, and by 0.2 with 60% more starts, which moved a mean of six sites by 0.1. Most hardly moved, and a few by 1 eV or more. Those starts moved HSE06's vertical levels by 0.4 eV, and formation energies in both HSE06 and r²SCAN by 0.2, apart from two sites in Si₃N₄. Where we compared them, HSE06's gaps of such cells lay from about 1.5 eV under measured ones (SiO₂ and AlN) to about 1 over (Nb₂O₅), so whether a level near an edge is in a real film's gap isn't settled.", "check_against_measurements": "In HSE06, eleven vertical levels in amorphous oxides were 0.9 eV from measured absorption, photoemission and detrapping energies (root mean square), which misses our bar of 0.6, though an absorption also has the attraction that these leave out. The error in a change was 1.2 eV, against 2.1 for predicting none. HSE06's thermodynamic levels in two silicate glasses failed against redox potentials in melts: under 80% of pairs were in order, and changes were worse than predicting none. A melt compensates each charge and these cells don't, and the errors follow the defect's charge, by about 1 eV for each unit.", "definitions": "A level is the Fermi level at which two relaxed charges are equal in energy, whatever barrier lies between them. A vertical level keeps the atoms of its first charge, and has no attraction between electron and hole. Each method's edges are its own highest filled and lowest empty levels of the same cell with nothing added. They can be tail states, and they and the film's own traps can lie on the miscoordinated atoms that a fast quench leaves. U is the level at which a charge gains an electron less that at which it loses one. It is given only at sites where every carrier is on or beside the defect, and the spin on the Mn changes in both steps with no bond between anions made or broken, so its mean needn't be the difference of the mean levels. A carrier counts as spread if under about half of it lies in a sphere of 15 atoms' volume. So small a cell can't hold a shallow, hydrogen-like state. A state with no unpaired electron is spin-restricted. Each method has its own state of each charge, which is the lowest that it found, except that one with a spread carrier has to be 0.7 eV lower to count, and one with a carrier trapped elsewhere 0.5 eV. Charges that weren't tried can be lower, as the film itself can trap further carriers. A bond is any contact within 0.45 Å of the covalent radii's sum that no third atom bridges at over 80°. Formation energies have the Fermi level at the method's own valence edge, and exchange atoms with δ-Mn and double hcp La. They leave out what the glass itself gained, where undoing the defect shows a gain. If the Mn held all the change, its formal valence would be the charge plus 3.", "charges_tried": ["+2", "+1", "0", "−1"], "sites": 6, "levels": [{"charges": "+2/+1", "above_valence_edge_in_hse06_ev": {"mean": 0.82, "standard_deviation": 0.53, "sites": 6}, "below_conduction_edge_in_hse06_ev": {"mean": 3.93, "standard_deviation": 0.47, "sites": 6}, "above_valence_edge_by_site_in_hse06_ev": [1.37, 0.35, 0.42, 1.34, 1.18, 0.28], "above_valence_edge_in_r2scan_ev": {"mean": 0.5, "standard_deviation": 0.51, "sites": 6}, "notes_on_hse06": ["At 2 of the 6 sites the spin changes on the atoms beside the Mn, and hardly on the Mn itself."]}, {"charges": "+1/0", "above_valence_edge_in_hse06_ev": {"mean": 1.42, "standard_deviation": 0.41, "sites": 6}, "below_conduction_edge_in_hse06_ev": {"mean": 3.34, "standard_deviation": 0.49, "sites": 6}, "above_valence_edge_by_site_in_hse06_ev": [0.84, 1.73, 1.63, 1.19, 1.21, 1.92], "above_valence_edge_in_r2scan_ev": {"mean": 1.27, "standard_deviation": 0.35, "sites": 6}}, {"charges": "0/−1", "above_valence_edge_in_hse06_ev": {"mean": 2.63, "standard_deviation": 0.25, "sites": 6}, "below_conduction_edge_in_hse06_ev": {"mean": 2.13, "standard_deviation": 0.33, "sites": 6}, "above_valence_edge_by_site_in_hse06_ev": [2.37, 2.55, 2.39, 2.59, 2.95, 2.92], "above_valence_edge_in_r2scan_ev": {"mean": 2.26, "standard_deviation": 0.21, "sites": 6}}, {"charges": "+2/0", "above_valence_edge_in_hse06_ev": {"mean": 1.12, "standard_deviation": 0.09, "sites": 6}, "below_conduction_edge_in_hse06_ev": {"mean": 3.64, "standard_deviation": 0.13, "sites": 6}, "above_valence_edge_by_site_in_hse06_ev": [1.11, 1.04, 1.03, 1.27, 1.19, 1.1], "above_valence_edge_in_r2scan_ev": {"mean": 0.89, "standard_deviation": 0.09, "sites": 6}}], "vertical_levels": [{"from_charge": "+2", "to_charge": "+1", "above_valence_edge_in_hse06_ev": {"mean": 2.51, "standard_deviation": 0.63, "sites": 6}, "below_conduction_edge_in_hse06_ev": {"mean": 2.24, "standard_deviation": 0.58, "sites": 6}, "above_valence_edge_by_site_in_hse06_ev": [3.16, 1.98, 1.94, 2.99, 3.1, 1.89]}, {"from_charge": "+1", "to_charge": "+2", "above_valence_edge_in_hse06_ev": {"mean": -0.07, "standard_deviation": 0.2, "sites": 3}, "below_conduction_edge_in_hse06_ev": {"mean": 4.92, "standard_deviation": 0.25, "sites": 3}, "above_valence_edge_by_site_in_hse06_ev": [-0.28, 0.12, null, -0.05, null, null], "notes_on_hse06": ["At 2 of the 6 sites it lies within the valence band.", "At 3 of the 6 sites there is no value, as a carrier lay away from the defect, the orbital nearest the gap wasn't the defect's, the changed state wasn't found on it, or a calculation failed. The mean leaves such sites out."]}, {"from_charge": "+1", "to_charge": "0", "above_valence_edge_in_hse06_ev": {"mean": 3.53, "standard_deviation": 0.37, "sites": 6}, "below_conduction_edge_in_hse06_ev": {"mean": 1.23, "standard_deviation": 0.43, "sites": 6}, "above_valence_edge_by_site_in_hse06_ev": [3.3, 3.34, 3.12, 3.45, 4.04, 3.92]}, {"from_charge": "0", "to_charge": "+1", "above_valence_edge_in_hse06_ev": {"mean": 0.25, "standard_deviation": 0.06, "sites": 3}, "below_conduction_edge_in_hse06_ev": {"mean": 4.46, "standard_deviation": 0.05, "sites": 3}, "above_valence_edge_by_site_in_hse06_ev": [null, 0.31, 0.25, null, null, 0.19], "notes_on_hse06": ["At 3 of the 6 sites there is no value, as a carrier lay away from the defect, the orbital nearest the gap wasn't the defect's, the changed state wasn't found on it, or a calculation failed. The mean leaves such sites out."]}, {"from_charge": "0", "to_charge": "−1", "above_valence_edge_in_hse06_ev": {"mean": 4.42, "standard_deviation": 0.21, "sites": 6}, "below_conduction_edge_in_hse06_ev": {"mean": 0.34, "standard_deviation": 0.23, "sites": 6}, "above_valence_edge_by_site_in_hse06_ev": [4.64, 4.23, 4.32, 4.48, 4.16, 4.67], "notes_on_hse06": ["At 1 of the 6 sites it lies within the conduction band."]}, {"from_charge": "−1", "to_charge": "0", "above_valence_edge_in_hse06_ev": {"mean": 0.81, "standard_deviation": 0.28, "sites": 6}, "below_conduction_edge_in_hse06_ev": {"mean": 3.95, "standard_deviation": 0.34, "sites": 6}, "above_valence_edge_by_site_in_hse06_ev": [0.49, 0.97, 0.52, 0.83, 0.79, 1.24]}], "u_by_charge_in_hse06_ev": {"+1": {"mean": 0.14, "standard_deviation": 0.75, "sites": 4}, "0": {"mean": 1.21, "standard_deviation": 0.41, "sites": 6}}, "states_in_hse06": [{"charge": "+2", "sites_by_where_its_carriers_lie": {"on or beside the defect": 6}, "sites_where_it_is_the_lowest_of_the_charges_tried_somewhere_in_the_gap": 6, "sites_by_unpaired_electrons": {"2": 4, "4": 2}, "sites_by_element_with_most_spin": {"Mn": 6}, "spin_on_the_added_Mn_where_the_state_has_unpaired_electrons": {"mean": 2.17, "standard_deviation": 0.5, "sites": 6}, "bonds_of_the_added_Mn": {"O": {"mean_number": 4.5, "mean_length_angstrom": 1.77}}, "formation_energy_in_r2scan_ev": {"mean": 2.29, "standard_deviation": 0.34, "sites": 6}}, {"charge": "+1", "sites_by_where_its_carriers_lie": {"on or beside the defect": 6}, "sites_where_it_is_the_lowest_of_the_charges_tried_somewhere_in_the_gap": 4, "sites_by_unpaired_electrons": {"3": 6}, "sites_by_element_with_most_spin": {"Mn": 6}, "spin_on_the_added_Mn_where_the_state_has_unpaired_electrons": {"mean": 2.85, "standard_deviation": 0.08, "sites": 6}, "bonds_of_the_added_Mn": {"O": {"mean_number": 5.0, "mean_length_angstrom": 1.87}}, "formation_energy_in_r2scan_ev": {"mean": 2.78, "standard_deviation": 0.62, "sites": 6}}, {"charge": "0", "sites_by_where_its_carriers_lie": {"on or beside the defect": 6}, "sites_where_it_is_the_lowest_of_the_charges_tried_somewhere_in_the_gap": 6, "sites_by_unpaired_electrons": {"4": 6}, "sites_by_element_with_most_spin": {"Mn": 6}, "spin_on_the_added_Mn_where_the_state_has_unpaired_electrons": {"mean": 3.74, "standard_deviation": 0.05, "sites": 6}, "bonds_of_the_added_Mn": {"O": {"mean_number": 4.3, "mean_length_angstrom": 1.93}}, "formation_energy_in_r2scan_ev": {"mean": 4.06, "standard_deviation": 0.39, "sites": 6}}, {"charge": "−1", "sites_by_where_its_carriers_lie": {"on or beside the defect": 6}, "sites_where_it_is_the_lowest_of_the_charges_tried_somewhere_in_the_gap": 6, "sites_by_unpaired_electrons": {"5": 6}, "sites_by_element_with_most_spin": {"Mn": 6}, "spin_on_the_added_Mn_where_the_state_has_unpaired_electrons": {"mean": 4.61, "standard_deviation": 0.04, "sites": 6}, "bonds_of_the_added_Mn": {"O": {"mean_number": 4.0, "mean_length_angstrom": 2.09}}, "formation_energy_in_r2scan_ev": {"mean": 6.31, "standard_deviation": 0.34, "sites": 6}}], "film": {"cells": 6, "atoms_in_a_cell": {"La": 42, "O": 63}, "atoms_of_all_its_cells_by_number_of_bonds_in_r2scan": {"La": {"5": 21, "6": 139, "7": 86, "8": 6}, "O": {"3": 15, "4": 277, "5": 82, "6": 4}}, "density_in_r2scan_rvv10_g_per_cm3": 6.2, "static_dielectric_constant_in_r2scan": 27.33, "electronic_dielectric_constant_in_r2scan": 4.31, "gap_in_hse06_ev": 4.76, "gap_in_r2scan_ev": 3.74, "cells_found_to_trap_one_hole_stably_with_nothing_added_in_hse06": "6 of 6", "level_of_that_hole_above_valence_edge_in_hse06_ev": {"mean": 0.87, "standard_deviation": 0.08, "sites": 6}, "cells_found_to_trap_one_electron_stably_with_nothing_added_in_hse06": "6 of 6", "level_of_that_electron_above_valence_edge_in_hse06_ev": {"mean": 4.09, "standard_deviation": 0.18, "sites": 6}}, "run_times": ["a batch of r²SCAN relaxations in our DFT code, 146 runs (105 atoms): 15 to 972 s each on 16 vCPUs (AMD EPYC, Intel Xeon).", "a batch of HSE06 relaxations in our DFT code, 40 runs (105 atoms): 56 to 850 s each on 16 vCPUs (AMD EPYC).", "a batch of HSE06 single points in our DFT code, 6 runs (105 atoms): 604 to 803 s each on 16 vCPUs (AMD EPYC)."]}